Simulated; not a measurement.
{"property": "XPS core-level shifts at a defect", "host": "bixbyite Y₂O₃", "formula": "Y2O3", "space_group": "Ia-3", "defect": "Sn on a site of Y", "symbol": "Sn_Y(+1)", "charge": 1, "series": ["Core-level shifts of the host's atoms around a guest on a site of Y in bixbyite Y₂O₃"], "method": "Every value is calculated by DFT, and not measured, in the plane-wave PAW program VASP 6.6.1. The cell has 160 sites, on a lattice from r²SCAN in our DFT code, with one mean-value k-point, a cutoff of 410 eV and the PAW files O, Sn_d and Y_sv. The start is the lowest state of this charge in an earlier search of many sites, shapes and spins, in r²SCAN and HSE06. Its relaxation is in the meta-GGA r²SCAN, as a closed shell. That state's bonds, charges and core levels are used to choose at most three atoms, within 5.5 Å of the defect. On that structure, r²SCAN, the screened hybrid HSE06 and the GGA PBEsol give each one's binding energy as the difference of two total energies (ΔSCF), without and with a whole core hole. Its electron leaves the cell, the valence electrons relax, and the atoms and the other core electrons are held. The hole has no spin, and there is no spin–orbit coupling. Such an energy holds a constant of the PAW file, so only its shift is given, from a reference in the same supercell. Our own code aligns each cell with the perfect one by its far atoms' core levels, and takes out the potential of a charged defect's images, as Kumagai and Oba's point charges (Phys. Rev. B 89, 195205) in the crystal's calculated static permittivity. Bader charges are from critic2, with the smooth valence density summed in the whole density's basins, so they can differ from all-electron ones. The warm-ups start from neutral atoms' density, which in a charged cell draws a harmless warning from VASP's mixer (BRMIX).", "definitions": "A positive shift is to a higher binding energy. It's that between two peaks of one sample, with one Fermi level, in the limit of few defects. A defect that moves the Fermi level also moves all the peaks together, which isn't counted. A charged defect's own potential is counted, with no screening by free carriers or by a nearby defect of the other sign. The initial-state part is from the Kohn–Sham core level in the ground state, and the screening part is the rest, which is negative where the electrons screen the hole better than at the reference. The final state is the one that an SCF with a closed shell reached, and there are no satellites, widths or intensities. Few atoms lie beside a dilute defect, so a shift doesn't show that its peak could be seen. A small v is a vacancy.", "lab_check": "This method missed its lab check, whose mark was a mean miss of 25%. On 36 shifts of a host's atom with one or two known bonds changed, r²SCAN's mean miss was 0.63 eV, or 56% of the measured shifts' mean size (59% in HSE06 and 52% in PBEsol). Of the 34 that were measured at 0.3 eV or more, it gave 33 the right sign and 1 almost no shift, but it gave the smaller shift of Si–H in silicon the wrong sign. All are lines of O, C, Si, Ge or As, so no metal's line was checked, and none was measured at a lone defect in a bulk crystal. They are of the same bond at a surface, at an interface or in a film, where its strain, screening and charge differ. Our shift was too large in 13 of the 14 where our defect was charged (mostly O–H), and too small in 15 of the 22 where it was neutral. On 6 shifts between two forms of a guest, mostly in heavily doped or implanted samples, r²SCAN's mean miss was 2.55 eV (89%), with every sign right. Most of that miss is from two shifts in SiO₂ between forms of opposite charge, which it made about 2.5 times too large.", "known_error": "In our tests in r²SCAN, a cell about twice as large moved 35 shifts at 16 charged defects by a mean 0.02 eV (1.5% of their mean size) and at most 0.08, and 12 shifts at 6 neutral ones by a mean 0.04 eV (6%) and at most 0.15, at a deep defect in silicon. A cutoff of 600 eV with harder PAW files for the light elements moved 20 shifts by a mean 0.01 eV (0.7%). Like atoms' core levels in the perfect cells differ by up to 0.04 eV, and mostly by under 0.01, so a shift of under 0.1 eV means little. Searching 47 defects again, with three times the random moves, found a state that was over 0.1 eV lower at 5 of their 154 stable charges (3%), all in oxides.", "notes": ["Sn's own line isn't given, as this defect is the reference for Sn's other forms in this crystal."], "lines": [{"line": "O 1s", "atom": "O6", "which": "the O whose bonds the defect changes most, or one of several such, which is on or near a site of its own, 2.1 Å from the nearest part of the defect", "neighbours_in_r²SCAN": "1 Sn at 2.12 Å and 3 Y at 2.30 to 2.38 Å", "Bader_charge_in_r²SCAN_e": -1.42, "against": "the line of O in the perfect crystal", "shift_eV": {"r²SCAN": 0.6, "HSE06": 0.62, "PBEsol": 0.55}, "agreement_between_methods": "The three methods agree on the sign. They span 0.07 eV, or 12% of their mean size.", "parts_in_r²SCAN_eV": {"initial_state": 0.67, "screening": -0.07}, "alignment_and_images_included_in_r²SCAN_eV": 0.27, "reference_sites_in_r²SCAN": [{"neighbours": "4 Y at 2.25 to 2.33 Å", "Bader_charge_e": -1.47}]}, {"line": "Y 3d", "atom": "Y13", "which": "of the Y at and around the defect, the one with the largest initial-state shift, which is on or near a site of its own, 3.5 Å from the nearest part of the defect", "neighbours_in_r²SCAN": "6 O at 2.24 to 2.38 Å", "Bader_charge_in_r²SCAN_e": 2.2, "against": "the line of Y on the same kind of site in the perfect crystal", "shift_eV": {"r²SCAN": 0.37, "HSE06": 0.39, "PBEsol": 0.35}, "shift_from_the_mean_line_of_all_its_sites_eV": {"r²SCAN": 0.34, "HSE06": 0.36, "PBEsol": 0.33}, "agreement_between_methods": "The three methods agree on the sign. They span 0.04 eV, or 11% of their mean size.", "parts_in_r²SCAN_eV": {"initial_state": 0.37, "screening": 0.0}, "alignment_and_images_included_in_r²SCAN_eV": 0.26, "reference_sites_in_r²SCAN": [{"share": 0.25, "neighbours": "6 O at 2.28 Å", "Bader_charge_e": 2.21, "shift_from_the_mean_eV": 0.08}, {"is_this_atom's": true, "share": 0.75, "neighbours": "6 O at 2.25 to 2.33 Å", "Bader_charge_e": 2.2, "shift_from_the_mean_eV": -0.03}]}], "structure_in_r²SCAN": {"shape": "One Sn lies on a 6-fold site of Y, with 6 O at 2.12 Å. The site of Y that holds Sn is of kind 1 of 2, which has 6 O at 2.28 Å in the perfect crystal.", "largest_force_eV_per_Å": 0.02, "triplet_above_the_closed_shell_at_this_structure_and_k_point_eV": 4.39, "nearest_and_most_shifted_atoms": {"columns": "atom, x, y and z (Å from the defect's middle), Bader charge (e), and initial-state shift (eV; O 1s and Y 3d) from its own site in the perfect crystal, or for one of the defect's own atoms from its reference", "rows": ["Sn1 0.000 0.000 0.000 +2.47 –", "O2 1.316 -0.904 1.393 -1.42 +0.67", "O3 -1.315 0.905 -1.393 -1.42 +0.67", "O4 -0.905 1.393 1.316 -1.42 +0.67", "O5 0.905 -1.393 -1.315 -1.42 +0.67", "O6 -1.393 -1.316 0.905 -1.42 +0.67", "O7 1.393 1.316 -0.905 -1.42 +0.67", "Y8 -2.284 -0.015 2.648 +2.20 +0.37", "Y9 0.015 -2.648 2.284 +2.20 +0.37", "Y10 -2.648 2.285 0.015 +2.20 +0.37", "Y11 2.648 -2.284 -0.015 +2.20 +0.37", "Y12 2.285 0.016 -2.648 +2.20 +0.37", "Y13 -0.015 2.648 -2.284 +2.20 +0.37", "Y14 0.030 2.650 2.996 +2.20 +0.28", "Y15 -2.996 -0.030 -2.650 +2.20 +0.28", "Y16 -2.649 -2.996 -0.030 +2.20 +0.28"]}, "primitive_cell_Å": ["5.3045 5.3045 5.3045", "5.3045 -5.3045 -5.3045", "-5.3045 5.3045 -5.3045"], "supercell_matrix": [[-1, 1, 0], [0, -1, 1], [1, 2, 1]], "nearest_image_Å": 15}, "run_times": ["r²SCAN relaxation in VASP, with core levels and a triplet's single point (160 atoms): 1,719 s on 16 vCPUs (AMD EPYC).", "r²SCAN relaxation of the perfect cell in VASP, with core levels and Bader charges (160 atoms): 566 s on 16 vCPUs (AMD EPYC).", "r²SCAN single point in VASP, and its Bader charges in critic2, 2 runs (160 atoms): 557 to 779 s each on 16 vCPUs (AMD EPYC, Intel Xeon).", "r²SCAN single points without a core hole and with each, in VASP, from a semilocal warm-up, 3 runs (160 atoms): 897 to 3,636 s each on 16 vCPUs (AMD EPYC).", "HSE06 single point without a core hole, in VASP, from a semilocal warm-up, 2 runs (160 atoms): 2,595 to 3,844 s each on 16 vCPUs (AMD EPYC).", "HSE06 single point with a core hole, in VASP, from a semilocal warm-up, 5 runs (160 atoms): 2,203 to 4,084 s each on 16 vCPUs (AMD EPYC, Intel Xeon).", "PBEsol single points without a core hole and with each, in VASP, from a semilocal warm-up, 3 runs (160 atoms): 494 to 1,552 s each on 16 vCPUs (AMD EPYC).", "PBEsol single point without a core hole, in VASP, from a semilocal warm-up (160 atoms): 256 s on 16 vCPUs (AMD EPYC)."]}